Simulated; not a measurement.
{"formula": "Sc2MgZr2", "space_group": "P-3m1", "property": "magnetic ground state among collinear orders", "method": {"name": "r²SCAN", "program": "dft", "known_error": "On metals with no moment on V to Ni or in an f shell in our tests, it told rightly whether a magnet has a net moment or is an antiferromagnet in 4 of 7, gave moments to 7 of 18 that have no magnetic order, and made weak magnets' moments several times too large. Its competing phases and elements may have used any of our builds. Put on one zero, their energies agreed within 0.13 meV per atom in nine of ten, but about one magnetic run in fifty ended in another state."}, "notes": ["The moments are spins alone, and a site's is that within a sphere whose radius is about 0.4 of its atom's shortest bond."], "caution": "Some of these results are doubtful; see the notes after them.", "structure": {"cell": {"a": 3.259, "c": 13.075}, "sites": [["Sc", "2d", "1/3", "2/3", 0.2056], ["Mg", "1a", 0, 0, 0], ["Zr", "2d", "1/3", "2/3", 0.598]], "relaxed_in": "r²SCAN", "starting_structure": "a calculated one from the Alexandria database"}, "values": {"magnetic_order": "antiferromagnetic", "kind_of_order_is_decided_in_this_method": true, "net_moment_μB_per_formula_unit": 0.0, "site_moments_μB": {"Sc": [0.27, -0.27], "Zr": [0.05, -0.05]}, "list_of_orders": [{"order": "spins opposed in none of the Sc–Sc pairs at 5.70 Å and all at 7.92 Å", "energy_meV_per_magnetic_atom": -1.0}, {"order": "the ground state's order (spins opposed in all of the Sc–Sc pairs at 5.70 Å and all at 7.92 Å)", "energy_meV_per_magnetic_atom": -1.0}, {"order": "parallel spins", "energy_meV_per_magnetic_atom": 0}, {"order": "spins opposed in all of the Sc–Sc pairs at 5.70 Å and none at 7.92 Å", "energy_meV_per_magnetic_atom": 0.4}]}, "ground_state": {"method": "r²SCAN", "program": "dft", "energy_above_hull_meV_per_atom": 45}, "notes_on_the_results": {"notes": ["By their coarse meshes of k-points, the list's energies can be several meV off.", "Spins are parallel out to 5.64 Å, and opposed in all of the Sc–Sc pairs at 5.70 Å and in none at 6.52 Å. The spins form alternating (001) layers, 5.4 to 7.7 Å apart. DFT often gives a metal weak moments that the real one lacks, so this one's may not be real.", "This is the lowest state found from nine collinear starts. The list's distances and energies, per Sc, are from rougher runs with fewer k-points, on the structure relaxed from parallel spins. With the full k-points, and relaxed only where that promised a gain, this state lies 4.5 meV per Sc below parallel spins. Relaxing this order promised next to no gain, so its structure is the one to which the parallel start relaxed. The list leaves out the state without moments, which lies at +9.6."]}}